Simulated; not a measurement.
{"formula": "BaCoNiGe2", "space_group": "I-4m2", "property": "electric field gradients and quadrupole couplings", "method": {"name": "r²SCAN", "program": "our DFT code", "known_error": "In our tests on 74 crystals, none a known magnet or with a U, 83 quadrupole couplings lay typically 10% from the measured ones, but small ones can be far off, and in four salts with nearly degenerate d orbitals Fe's Mössbauer splittings were mostly 1.6 to 3 times too large."}, "notes": ["The gradients are for atoms at rest. Vzz is the tensor's principal value of largest size. A coupling is the size of eQVzz/h, for the isotope's tabulated quadrupole moment Q (Stone, IAEA, INDC(NDS)-0833, 2021).", "The gradient at Ni is less sure than the known error says. In our repeats of gradients over 0.3 × 10²¹ V/m² that passed our other checks, our DFT code's and VASP's sizes differed by over a quarter at 17 of 48 sites of Ni and 12 of 44 of Ir, against 4% of all others.", "The gradients are those of the magnetic state, whose order, uneven filling of the orbitals or slight distortion can give a site a gradient or an asymmetry that the structure's symmetry forbids. Where it makes a site's atoms differ, the largest is given. An NQR line leaves out the hyperfine field of that order, which would split it.", "The remaining notes are on the crystal's structure and ground state.", "r²SCAN puts the magnetic metals Cr, Fe and Co too low in energy beside many of their compounds, so one that has been made can seem unstable, most of all where that element is among its competing phases.", "r²SCAN can give a metal moments that are too large, or that the real one lacks, and can choose the wrong order."], "caution": "Some of these results are doubtful; see the notes after them.", "values": {"sites": {"Ba": {"Vzz_1e21_V_per_m2": -9.26, "asymmetry": 0.01, "isotope": "137Ba", "quadrupole_coupling_size_MHz": 52.8, "highest_NQR_line_MHz": 26.4}, "Co": {"Vzz_1e21_V_per_m2": -1.25, "asymmetry": 0.08, "Vzz_axis": "along c", "isotope": "59Co", "quadrupole_coupling_size_MHz": 12.7, "highest_NQR_line_MHz": 2.73}, "Ni": {"Vzz_1e21_V_per_m2": -0.37, "asymmetry": 0.15, "isotope": "61Ni", "quadrupole_coupling_size_MHz": 1.45, "highest_NQR_line_MHz": 0.727}, "Ge": {"Vzz_1e21_V_per_m2": 7.26, "asymmetry": 0.22, "isotope": "73Ge", "quadrupole_coupling_size_MHz": 34.4, "highest_NQR_line_MHz": 5.71}}}, "structure": {"cell": {"a": 4.138, "c": 11.841}, "sites": [["Ba", "2a", 0, 0, 0], ["Co", "2c", 0, 0.5, 0.25], ["Ni", "2d", 0, 0.5, 0.75], ["Ge", "4e", 0, 0, 0.3419]], "relaxed_in": "r²SCAN", "starting_structure": "a calculated one from the Alexandria database"}, "ground_state": {"method": "r²SCAN", "program": "our DFT code", "energy_above_hull_meV_per_atom": 30, "magnetic_order": "antiferromagnetic"}, "notes_on_the_results": {"notes": ["By Löwdin's projections, Co's d orbitals hold 7.84 electrons, and dxy + dx²−y² − (dxz + dyz)/2 − dz² is −0.17, with z along the axis of Vzz. These counts move charge from anions to cations, so they compare only between sites with like neighbours, and to about 0.03 electron. A positive imbalance makes Vzz more positive, but uneven p orbitals, which aren't counted, often outweigh it.", "At Ba, Ni and Ge, a coarser mesh of k-points may change the gradient by up to a quarter, or by 0.04 × 10²¹ V/m² where it is small."]}, "run_times": {"this_property": ["Our DFT code, r²SCAN single point with electric field gradients, 2 runs (10 atoms, spin-polarised): 2.3 min (896 k-points) and 4.0 min (1,890 k-points) on 16 vCPUs (AMD EPYC).", "Our DFT code, r²SCAN single point (10 atoms, 432 k-points, spin-polarised): 92 s on 16 vCPUs (AMD EPYC).", "Together these used 2.1 vCPU-hours."]}}